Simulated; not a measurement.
{"formula": "Fr2LiScF6", "space_group": "Fm-3m", "property": "spin–orbit splittings at the band edges", "method": {"name": "r²SCAN with spin–orbit coupling", "program": "dft", "known_error": "In our tests on 11 semiconductors with no atom heavier than tellurium, r²SCAN's split-off energies were typically 5% under the measured ones (in Carrier and Wei, arXiv:cond-mat/0403409), while its gaps are usually too narrow, and its spin splittings have had only one test against measurement (Sakano et al., arXiv:1205.3005)."}, "notes": ["The bands, and so the gap, were made self-consistent with spin–orbit coupling, with no atom moved.", "The crystal has an inversion, which with time reversal keeps every level twofold, so no band's spins are split.", "The remaining notes are on the crystal's structure and ground state.", "Nearly all the compounds of Fr from which the hull is built are copies of like elements' compounds, so a missing competing phase is likelier than usual.", "The gap of a halide in r²SCAN is typically 25 to 35% too narrow, by our tests.", "With spin–orbit coupling a gap in r²SCAN is usually too narrow, so it needn't be nearer the real one than the gap without."], "structure": {"cell": {"a": 8.818}, "sites": [["Fr", "8c", 0.25, 0.25, 0.25], ["Li", "4a", 0, 0, 0], ["Sc", "4b", 0.5, 0.5, 0.5], ["F", "24e", 0.2677, 0, 0]], "relaxed_in": "r²SCAN", "starting_structure": "a guess, made by putting other elements into another crystal's structure, with its cell estimated from like compounds, by learned potentials and a fit to DFT's volumes"}, "values": {"r²SCAN_gap_without_the_coupling_eV": 7.18, "r²SCAN_gap_with_the_coupling_eV": 6.63, "valence_top_at": "Γ", "conduction_bottom_at": "Γ", "valence_spin_splitting_meV": 0, "valence_spin_splitting_coefficient_α_eV_Å": 0, "conduction_split_off_energy_eV": 0.027, "conduction_spin_splitting_meV": 0, "conduction_spin_splitting_coefficient_α_eV_Å": 0}, "ground_state": {"method": "r²SCAN", "program": "dft", "energy_above_hull_meV_per_atom": 50, "magnetic_order": "none"}, "notes_on_the_results": {"notes": ["Without the coupling, the conduction edge at Γ is a threefold level. With it, the edge there is fourfold, counting spins, and a twofold level lies 27 meV higher, which is the split-off energy.", "Without the coupling, the valence edge isn't a threefold level that lies clear of the other bands, so it gets no split-off energy."]}, "run_times": {"this_property": ["r²SCAN+SOC single point with band energies (10 atoms, 4×4×4 k-mesh, with a search for the band edges over many further k-points): 34 s on 16 vCPUs (Intel Xeon)."]}}